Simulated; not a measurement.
{"formula": "NaFeAuI5", "space_group": "C2/c", "property": "relaxed structure and formation energy", "method": {"name": "r²SCAN+U+rVV10 (U = 2.5 eV on Fe)", "program": "our DFT code", "known_error": "On oxides and halides with a U in our tests, it missed measured formation enthalpies by 0.03 eV per atom and volumes by 2% on average. Its competing phases and elements may have used any of our builds. Put on one zero, their energies agreed within 0.13 meV per atom in nine of ten, but about one magnetic run in fifty ended in another state."}, "notes": ["A learned potential took the relaxation's first steps, and DFT finished it. No distortion of lower symmetry was looked for, except any that an order of spins or orbitals brings, so the crystal may be unstable against one.", "The values with spin–orbit coupling rest on a further run, with no atom moved and the spins started along c. All the others leave it out. In our tests on six compounds, our DFT code and VASP differed by 0.01 eV per atom on average in the coupling's effect on the formation energy.", "The hull is built from a list of measured and predicted phases of these elements, in the same method. Most of those were relaxed by a learned potential and then loosely by DFT, which in a few left the potential's cell as it was.", "The energies of the metals with a U, and of O₂, F₂ and Cl₂, each have a shift that is fitted to measured formation enthalpies.", "A label such as I1 counts that element's sites, in the structure's order.", "The formation energy is relative to bcc Na, Fe's fitted energy, fcc Au and solid I₂.", "Our list of phases has no other structure of this formula, so none was compared.", "In our tests on five chlorides and bromides, the gap in r²SCAN with a U was up to 1.5 eV too narrow.", "r²SCAN+U+rVV10 can choose the wrong magnetic order, or give one to a crystal that really has none."], "structure": {"cell": {"a": 11.202, "b": 17.955, "c": 7.443, "beta": 123.15}, "sites": [["Na", "4e", 0, 0.4119, 0.25], ["Fe", "4e", 0, 0.646, 0.25], ["Au", "4a", 0, 0, 0], ["I", "4e", 0, 0.0998, 0.25], ["I", "8f", 0.1267, 0.2801, 0.6104], ["I", "8f", 0.1873, 0.4401, 0.0541]], "relaxed_in": "r²SCAN+U+rVV10 (U = 2.5 eV on Fe)", "before_relaxation": {"source": "a calculated one from the Alexandria database", "space_group": "C2/c", "cell": {"a": 12.09, "b": 18.893, "c": 7.513, "beta": 118.04}, "sites": [["Na", "4e", 0, 0.4186, 0.25], ["Fe", "4e", 0, 0.6358, 0.25], ["Au", "4a", 0, 0, 0], ["I", "4e", 0, 0.0945, 0.25], ["I", "8f", 0.1036, 0.2906, 0.586], ["I", "8f", 0.1695, 0.4434, 0.0232]]}}, "values": {"formation_energy_eV_per_atom": -0.456, "energy_above_hull_meV_per_atom": 93, "band_gap_eV": 1.06, "gap_is_direct": false, "least_direct_gap_eV": 1.16, "density_g_per_cm3": 4.82, "volume_Å3_per_atom": 39.17, "magnetic_order": "antiferromagnetic", "kind_of_order_is_decided_in_this_method": true, "net_moment_μB_per_formula_unit": 0.0, "formation_energy_with_spin_orbit_eV_per_atom": -0.436, "band_gap_with_spin_orbit_eV": 1.01, "dimensions_of_bonding": 1, "is_polar": false, "nearest_neighbours_Å": {"Fe–I": 2.54, "Au–I": 2.58, "Na–I": 3.18}, "neighbours": {"Na": "6 I (2 at 3.18, 2 at 3.26 and 2 at 3.38 Å)", "Fe": "4 I (2 at 2.54 and 2 at 2.59 Å) [FeI₄ tetrahedron, angles 107 to 117°]", "Au": "4 I (2 at 2.58 and 2 at 3.42 Å, the nearest two 180° apart) [AuI₄, flat, with angles of 86, 94 and 180°; 2 more I at 3.89 Å]", "I1": "2 Au at 2.58 Å (92° apart)", "I2": "1 Fe at 2.54 Å and 1 Na at 3.26 Å", "I3": "1 Fe at 2.59 Å, 2 Na at 3.18 and 3.38 Å and 1 Au at 3.42 Å"}, "shortest_distances_of_other_pairs_Å": {"Au–Au": 3.72, "Na–Fe": 3.86}, "lowest_mixture_of_other_formulas": [{"formula": "NaAuI4", "space_group": "P2_1/c", "share_of_atoms": 0.5, "formation_energy_eV_per_atom": -0.529, "structure_is_by_analogy": true}, {"formula": "FeI2", "space_group": "C2/m", "share_of_atoms": 0.375, "formation_energy_eV_per_atom": -0.431, "structure_is_from": "the Materials Project"}, {"formula": "NaI", "space_group": "Fm-3m", "share_of_atoms": 0.083, "formation_energy_eV_per_atom": -1.472, "structure_is_from": "the Materials Project"}, {"formula": "Au", "share_of_atoms": 0.042}], "energy_above_that_mixture_meV_per_atom": 93}, "notes_on_the_results": {"notes": ["Through its 6 I, Na shares edges with 2 Na and 3 Fe, and corners with 4 Au. Through its 4 I, Fe shares edges with 3 Na, and corners with 2 Au. Through its 4 I, Au shares corners with 4 Na, 2 Fe and 2 Au (Au–I–Au 92°).", "The strongest bonds, judged by their lengths, form chains, and the shortest contact between those is Au–I at 3.42 Å.", "Occupations of the d shells' natural orbitals, out of 1 for each spin, with U = 2.5 eV on Fe: Fe, majority 1.00 × 5 and minority 0.40, 0.32, 0.26, 0.11, 0.08.", "The band gap is indirect, from the zone-boundary point k = (0, 1, 0) to a point near k = (0.4, 0.09, −0.46). The least direct gap lies at a point near k = (0.09, 1, 0.06). Here k is in the reciprocal axes of the conventional cell."]}, "run_times": {"relaxation_and_ground_state": ["The learned potential PET-OMat, first guess at the structure, which DFT may not use (16 atoms): 13 s on 4 vCPUs (Intel Xeon).", "Our DFT code, r²SCAN+U+rVV10 single point, 2 runs (16 atoms, spin-polarised): 57 s (12 k-points) and 60 s (16 k-points) on 4 vCPUs (Intel Xeon).", "Our DFT code, r²SCAN+U+rVV10 single point, 22 runs: from 7 s (16 atoms, 36 k-points, spin-polarised, light settings) to 75 s (16 atoms, 48 k-points, spin-polarised, light settings) on 16 vCPUs, summing to 13 min.", "Our DFT code, r²SCAN+U+rVV10 relaxation, 4 runs (16 atoms, spin-polarised): from 29 s (36 k-points, 2 steps) to 2.5 min (60 k-points, 5 steps) on 16 vCPUs (Intel Xeon), summing to 4.3 min.", "Our DFT code, r²SCAN+U+rVV10 single point with band energies, 4 runs (16 atoms, spin-polarised): from 34 s (12 k-points, bands at 13 k-points) to 2.4 min (60 k-points, bands at 45 k-points) on 16 vCPUs (Intel Xeon), summing to 5.9 min.", "Our DFT code, r²SCAN+U+rVV10+SOC single point with band energies (16 atoms, 12 k-points, bands at 13 k-points): 80 s on 16 vCPUs (Intel Xeon).", "Together these used 6.8 vCPU-hours."]}}